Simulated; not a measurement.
{"material": "amorphous SiO₂/largely crystalline HfO₂ with an oxide layer of 50% Ba and 50% Ta", "family": "dipole layers between amorphous silica and largely crystalline hafnia", "design": {"dopant": "Ta", "codopant": "Ba", "share": 50}, "added_cations_1e14_per_cm2": {"Ba": 3.63, "Ta": 3.63}, "method": "Learned potentials made this structure. NEP89 quenched the two films, and PET-MAD relaxed them, and then, with every mass set to 25 u, melted the middle of the stack at 5000 K, held it at 3200 K for 4.5 ps, cooled it to 1400 K in 9 ps and then to 100 K, and relaxed it. r²SCAN at 500 eV (PAW, Γ point, dipole correction) then relaxed it for up to 12 steps, towards 0.12 eV/Å. Atoms tagged 0 stayed where the potentials put them, and those tagged 2 moved as one body. The undoped stacks' and crystalline oxides' values were calculated beforehand in the DFT code, with the same PAW files. A threshold shift is the vacuum step of a blank, which is the same stack with a layer of HfO₂, less this stack's.", "check_against_measurements": "This method missed its check: for six elements, differences between mean shifts were 0.32 V off, where 0.25 was allowed and predicting no change gives 0.44. That supports a large change's direction, and not its size. The other quantities are unchecked. No measured shift was compared for Ba.", "limits": "There is no silicon channel, gate metal or fixed charge, and the layer was put at the interface by hand. The potentials have no explicit long-range electrostatics. PET-MAD's energies favour large dipoles more than r²SCAN's do, so it probably exaggerates differences between layers. The slab's free faces can set its gap. The melt's height is fixed by an assumed volume for each oxide, which the added thickness mostly repeats.", "note": "This is one small glass. Its step scatters from glass to glass by 0.6 to 1.2 V, depending on the layer, so only the mean of many is a prediction. A state's shares are as the DFT code divides it among the atoms, and another division would give other shares.", "zero_of_the_shifts": "The blank only adds HfO₂ to HfO₂, which should shift nothing, yet its vacuum step lies 0.26 ± 0.05 V from that of the stack with no layer, for an unknown cause. So the zero of these shifts is unsure by about that much, and those from the blank were mostly more negative than the measured ones.", "threshold_shift_of_all_cells_V": {"mean": -0.731, "standard_error": 0.082, "cells": 128, "mean_from_the_stack_with_no_layer": -0.466}, "r2SCAN": {"vacuum_step_hafnia_less_silica_eV": -0.752, "slab_gap_eV": 3.694, "highest_filled_state_shares": {"O": 0.94, "Si": 0.04, "Hf": 0.0, "Ta": 0.0, "Ba": 0.01}, "lowest_empty_state_shares": {"O": 0.38, "Si": 0.0, "Hf": 0.47, "Ta": 0.13, "Ba": 0.01}, "threshold_shift_V": -1.634, "largest_force_left_eV_per_angstrom": 0.104, "dopants": {"Ba": {"effective_coordination_number": 7.02, "oxygen_bond_angstrom": 2.8, "share_of_its_oxygens_on_Si": 0.3, "share_of_its_oxygens_on_Hf": 0.64}, "Ta": {"effective_coordination_number": 4.73, "oxygen_bond_angstrom": 1.917, "share_of_its_oxygens_on_Si": 0.44, "share_of_its_oxygens_on_Hf": 0.39}}, "Si_O_Si_bridges": 41, "oxygens_on_one_Si": 14, "O_O_bonds": 0}, "structure_from_the_learned_potentials": {"cell_angstrom": [10.5, 10.5, 30.0], "elements": "O Si Si Si O O O Si O O O Si Si O Si O Si Si Si O Si O O Si O O O Si Si O O O O O Si O O Si O O Si O O O O Si O O Si O O O O Si O Si O O O Si Si O O Si O O O O O O O O Hf O O Hf O O O O Hf O O Hf Hf O Hf O O O Hf O Hf O O O O O Hf O Hf O O O Hf O O Hf O O Hf Hf O O Hf O O O O Hf Hf O O O O Hf O Hf O O Hf O O O Hf O O O Hf O Hf O O Hf Ta O Ba O Ba Ba O O O O Ta Ba Ta O O O O O Ta O O O", "tags": "1110001111100100011011100101100111000101100000110010101100000111001000012121221112122112221111122121211122121111212222112211112222121122222211211111111111111111111111", "positions_angstrom": [[8.673, 1.478, 16.282], [3.621, 5.78, 13.378], [6.348, 7.445, 9.356], [1.159, 3.825, 6.115], [6.919, 7.622, 6.131], [6.469, 1.469, 6.352], [10.372, 4.294, 10.094], [3.306, 3.547, 11.321], [1.078, 0.858, 15.323], [6.682, 0.97, 10.829], [4.34, 0.197, 11.248], [8.874, 3.632, 6.44], [10.361, 4.846, 8.616], [6.005, 1.138, 13.341], [3.841, 4.795, 5.919], [1.033, 4.197, 7.702], [7.846, 0.888, 7.03], [8.073, 1.304, 10.11], [4.145, 9.462, 10.256], [4.77, 3.497, 5.52], [6.54, 6.436, 12.396], [9.689, 0.77, 10.205], [3.098, 8.524, 11.114], [8.081, 8.376, 7.015], [1.217, 0.791, 8.352], [10.112, 3.97, 12.752], [1.856, 8.238, 7.533], [5.423, 1.237, 11.895], [0.441, 10.489, 9.516], [8.982, 2.022, 6.734], [10.392, 9.069, 8.984], [4.973, 6.435, 12.761], [5.444, 8.586, 10.006], [7.265, 7.637, 13.291], [2.26, 1.358, 7.249], [3.602, 4.779, 7.518], [3.718, 9.927, 8.742], [1.577, 1.083, 13.812], [2.317, 4.683, 5.326], [8.526, 2.669, 10.882], [3.052, 3.372, 15.024], [7.567, 8.204, 8.574], [1.594, 2.268, 6.1], [10.159, 4.002, 5.489], [4.715, 6.122, 5.597], [6.066, 3.047, 6.403], [2.936, 4.882, 12.202], [4.591, 2.667, 11.788], [0.318, 7.854, 8.008], [0.245, 6.421, 8.782], [1.399, 10.305, 10.779], [8.157, 9.908, 6.473], [2.708, 2.263, 13.87], [4.162, 3.597, 8.46], [1.885, 2.793, 11.088], [7.908, 7.931, 14.797], [7.372, 3.883, 5.879], [3.384, 2.216, 8.061], [7.768, 0.681, 8.615], [3.17, 9.232, 7.366], [5.41, 7.195, 6.607], [3.891, 4.132, 9.921], [6.851, 6.682, 10.725], [1.92, 9.3, 11.922], [5.585, 6.609, 8.122], [2.811, 0.039, 6.473], [2.237, 10.152, 13.291], [9.612, 7.793, 6.887], [8.996, 4.578, 7.763], [4.389, 8.449, 6.675], [5.712, 3.369, 7.975], [7.372, 5.133, 12.687], [4.123, 10.474, 24.245], [6.453, 3.164, 16.802], [5.595, 10.475, 22.86], [5.669, 0.025, 20.427], [2.83, 8.732, 24.617], [8.115, 6.974, 22.666], [6.379, 7.133, 18.56], [9.445, 9.772, 17.43], [7.421, 10.487, 16.981], [8.118, 3.474, 22.667], [2.124, 7.408, 18.608], [4.123, 3.475, 24.248], [6.707, 5.228, 23.151], [4.25, 8.408, 20.266], [7.665, 3.449, 20.444], [5.59, 6.976, 22.858], [0.024, 1.724, 24.668], [0.023, 8.726, 24.67], [0.196, 0.793, 17.056], [0.366, 6.054, 14.57], [4.779, 2.178, 17.816], [4.12, 0.357, 18.94], [7.987, 2.01, 18.858], [2.869, 10.476, 22.659], [5.271, 8.724, 24.673], [7.704, 6.744, 15.896], [9.375, 3.474, 24.248], [5.59, 3.236, 19.455], [1.456, 5.229, 23.146], [1.33, 1.668, 20.88], [2.73, 6.988, 14.008], [9.498, 8.286, 14.492], [1.46, 1.727, 23.144], [0.339, 6.978, 22.855], [4.237, 5.7, 20.466], [6.71, 1.725, 23.153], [8.122, 4.712, 18.513], [6.674, 8.799, 21.086], [2.629, 7.005, 20.484], [5.841, 7.008, 20.438], [5.595, 3.476, 22.861], [1.618, 3.967, 15.47], [1.459, 8.727, 23.143], [0.344, 10.476, 22.854], [0.021, 5.226, 24.67], [5.268, 5.226, 24.674], [6.82, 5.243, 21.032], [0.885, 3.548, 19.643], [9.373, 6.976, 24.247], [8.121, 10.469, 22.667], [1.303, 10.254, 18.53], [3.658, 2.726, 16.347], [6.894, 1.57, 21.083], [0.448, 8.267, 17.983], [2.867, 3.477, 22.663], [9.378, 10.473, 24.247], [8.081, 5.228, 24.621], [8.084, 1.727, 24.622], [2.538, 0.191, 20.371], [2.827, 5.231, 24.617], [10.124, 6.744, 16.912], [1.657, 5.151, 20.885], [6.708, 8.725, 23.151], [2.863, 6.985, 22.661], [0.342, 3.478, 22.855], [2.831, 1.728, 24.616], [4.12, 6.977, 24.246], [5.271, 1.725, 24.673], [8.178, 6.612, 17.866], [1.632, 8.86, 20.984], [8.081, 8.725, 24.624], [4.034, 3.498, 20.69], [10.461, 2.795, 11.482], [0.324, 1.422, 12.834], [7.537, 2.977, 13.875], [9.602, 3.546, 20.427], [9.601, 6.244, 11.739], [4.137, 8.835, 17.264], [0.889, 4.82, 18.058], [7.164, 9.172, 15.552], [0.029, 2.411, 18.086], [6.841, 10.103, 18.87], [0.314, 5.012, 16.305], [9.193, 10.19, 20.396], [8.178, 3.093, 17.382], [5.572, 0.665, 16.791], [9.342, 7.73, 19.099], [2.956, 3.045, 19.15], [0.834, 8.22, 12.472], [9.231, 4.11, 16.024], [0.904, 7.791, 14.431], [4.164, 1.459, 21.091], [3.973, 4.618, 14.501], [1.419, 8.564, 16.07]]}, "structure_after_r2SCAN": {"cell_angstrom": [10.5, 10.5, 30.0], "elements": "O Si Si Si O O O Si O O O Si Si O Si O Si Si Si O Si O O Si O O O Si Si O O O O O Si O O Si O O Si O O O O Si O O Si O O O O Si O Si O O O Si Si O O Si O O O O O O O O Hf O O Hf O O O O Hf O O Hf Hf O Hf O O O Hf O Hf O O O O O Hf O Hf O O O Hf O O Hf O O Hf Hf O O Hf O O O O Hf Hf O O O O Hf O Hf O O Hf O O O Hf O O O Hf O Hf O O Hf Ta O Ba O Ba Ba O O O O Ta Ba Ta O O O O O Ta O O O", "tags": "1110001111100100011011100101100111000101100000110010101100000111001000012121221112122112221111122121211122121111212222112211112222121122222211211111111111111111111111", "positions_angstrom": [[8.787, 0.993, 16.049], [3.692, 5.618, 13.356], [6.362, 7.418, 9.338], [1.159, 3.825, 6.115], [6.919, 7.622, 6.131], [6.469, 1.469, 6.352], [10.4, 4.261, 10.082], [3.32, 3.467, 11.281], [1.211, 0.71, 15.223], [6.748, 0.892, 10.903], [4.344, 0.151, 11.207], [8.874, 3.632, 6.44], [10.361, 4.846, 8.616], [5.9, 1.04, 13.369], [3.841, 4.795, 5.919], [1.033, 4.197, 7.702], [7.846, 0.888, 7.03], [8.091, 1.264, 10.116], [4.172, 9.413, 10.228], [4.77, 3.497, 5.52], [6.549, 6.235, 12.278], [9.711, 0.732, 10.21], [3.144, 8.426, 11.039], [8.081, 8.376, 7.015], [1.217, 0.791, 8.352], [10.136, 3.856, 12.722], [1.856, 8.238, 7.533], [5.416, 1.164, 11.892], [0.466, 10.467, 9.515], [8.982, 2.022, 6.734], [10.392, 9.069, 8.984], [4.989, 6.29, 12.658], [5.499, 8.578, 9.999], [7.332, 7.378, 13.186], [2.26, 1.358, 7.249], [3.602, 4.779, 7.518], [3.718, 9.927, 8.742], [1.671, 0.956, 13.712], [2.317, 4.683, 5.326], [8.549, 2.645, 10.839], [3.214, 3.175, 14.9], [7.567, 8.204, 8.574], [1.594, 2.268, 6.1], [10.159, 4.002, 5.489], [4.715, 6.122, 5.597], [6.066, 3.047, 6.403], [2.916, 4.751, 12.218], [4.638, 2.612, 11.698], [0.318, 7.854, 8.008], [0.245, 6.421, 8.782], [1.42, 10.198, 10.756], [8.157, 9.908, 6.473], [2.825, 2.113, 13.72], [4.162, 3.597, 8.46], [1.912, 2.712, 10.995], [7.958, 7.578, 14.707], [7.372, 3.883, 5.879], [3.384, 2.216, 8.061], [7.768, 0.681, 8.615], [3.17, 9.232, 7.366], [5.41, 7.195, 6.607], [3.889, 4.141, 9.915], [6.856, 6.576, 10.644], [1.965, 9.167, 11.866], [5.585, 6.609, 8.122], [2.811, 0.039, 6.473], [2.322, 10.031, 13.196], [9.612, 7.793, 6.887], [8.996, 4.578, 7.763], [4.389, 8.449, 6.675], [5.712, 3.369, 7.975], [7.348, 4.906, 12.519], [4.016, 9.885, 24.028], [6.608, 2.67, 16.596], [5.488, 9.886, 22.643], [5.596, -0.577, 20.217], [2.723, 8.143, 24.4], [8.008, 6.384, 22.449], [6.348, 6.542, 18.374], [9.419, 9.31, 17.325], [7.465, 10.098, 16.879], [8.011, 2.885, 22.45], [2.106, 6.845, 18.371], [4.016, 2.886, 24.031], [6.6, 4.638, 22.935], [4.189, 7.805, 20.027], [7.583, 2.858, 20.239], [5.483, 6.387, 22.641], [-0.083, 1.135, 24.451], [-0.084, 8.137, 24.454], [0.221, 0.281, 16.846], [0.455, 5.808, 14.454], [4.846, 1.68, 17.596], [4.095, -0.192, 18.74], [7.911, 1.393, 18.575], [2.762, 9.887, 22.443], [5.164, 8.134, 24.456], [7.768, 6.321, 15.729], [9.268, 2.885, 24.032], [5.559, 2.69, 19.258], [1.349, 4.64, 22.929], [1.251, 1.089, 20.708], [2.836, 6.81, 14.065], [9.528, 7.981, 14.385], [1.353, 1.138, 22.928], [0.232, 6.389, 22.638], [4.148, 5.104, 20.283], [6.603, 1.136, 22.936], [8.183, 4.204, 18.338], [6.569, 8.198, 20.881], [2.558, 6.431, 20.259], [5.769, 6.408, 20.244], [5.488, 2.887, 22.644], [1.806, 3.797, 15.358], [1.352, 8.138, 22.927], [0.237, 9.888, 22.638], [-0.086, 4.637, 24.454], [5.161, 4.637, 24.457], [6.739, 4.645, 20.822], [0.825, 3.002, 19.488], [9.266, 6.386, 24.031], [8.014, 9.88, 22.451], [1.266, 9.797, 18.425], [3.819, 2.465, 16.183], [6.828, 0.987, 20.856], [0.432, 7.836, 17.953], [2.76, 2.888, 22.447], [9.271, 9.884, 24.03], [7.974, 4.638, 24.405], [7.977, 1.138, 24.406], [2.481, -0.355, 20.16], [2.72, 4.642, 24.4], [10.149, 6.348, 16.795], [1.515, 4.612, 20.688], [6.601, 8.136, 22.934], [2.756, 6.396, 22.445], [0.235, 2.888, 22.639], [2.724, 1.139, 24.4], [4.013, 6.388, 24.029], [5.164, 1.136, 24.457], [8.186, 6.129, 17.729], [1.546, 8.268, 20.737], [7.974, 8.136, 24.407], [3.993, 2.911, 20.519], [10.491, 2.71, 11.436], [0.401, 1.326, 12.767], [7.542, 2.82, 13.813], [9.518, 2.8, 20.222], [9.603, 6.142, 11.756], [4.307, 8.245, 17.11], [0.8, 4.303, 17.929], [7.169, 8.761, 15.478], [-0.027, 1.878, 17.895], [6.774, 9.525, 18.676], [0.368, 4.661, 16.164], [9.16, 9.863, 20.2], [8.335, 2.59, 17.208], [5.583, 0.183, 16.596], [9.305, 7.239, 18.989], [2.867, 2.478, 19.019], [0.929, 8.051, 12.434], [9.353, 3.664, 15.83], [0.955, 7.554, 14.374], [4.109, 0.888, 20.913], [4.152, 4.433, 14.417], [1.323, 8.386, 16.016]]}, "run_times": ["melt and quench of 2 cells with the learned potential PET-MAD, 64 runs (166 atoms): 1,967 to 9,373 s each on 4 vCPUs (AMD EPYC, Intel Xeon).", "r²SCAN relaxation, 128 runs (166 atoms): 128 to 1,095 s each on 16 vCPUs (AMD EPYC, Intel Xeon).", "HSE06 single point, 4 runs (166 atoms): 546 to 1,048 s each on 16 vCPUs (AMD EPYC, Intel Xeon)."]}